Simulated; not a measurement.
{"formula": "CsUI6", "space_group": "R-3", "property": "effective masses", "method": {"name": "r²SCAN+U without spin–orbit coupling or phonons, as the bare bands' conductivity masses, averaged over each edge's carriers at 300 K", "program": "The DFT code and BoltzTraP2 26.3.1"}, "notes": ["A carrier's mass is the harmonic mean over directions.", "The distance to the next band is the least at one k-point, among the states within 0.1 eV of the edge.", "The masses are averaged over magnetic domains.", "The moments are held in their order, which a real crystal may have lost at 300 K. Another order, even of nearly the same energy, can halve or double a heavy mass.", "These masses can depend strongly on the U, and with the same U two codes differed by a quarter in one of our tests. Real carriers in such a crystal may hop as small polarons, which are left out.", "In reality an actinide's 5f bands are much changed by spin–orbit coupling and by correlation, which are left out, so the figures for any edge that is made of them are only a rough guide.", "The remaining notes are on the crystal's structure and ground state.", "The ground state's moments on uranium are the spins alone, without the orbital moments that spin–orbit coupling brings. The real moments on uranium, and their order, may be quite different, or they may vanish.", "An order of f orbitals can distort a crystal far more here than it really does.", "In our tests on UO₂, CeO₂ and CeF₃, the gap in r²SCAN+U was about 1 to 3 eV too narrow (against the measured gaps in Chen and Kaltsoyannis, J. Phys. Chem. C 126, 11426, 2022; Lukens et al., Chemical Science, 2023; and Itoh et al., Journal of Luminescence, 2009).", "With spin–orbit coupling a gap in r²SCAN+U is usually too narrow, so it needn't be nearer the real one than the gap without.", "r²SCAN+U can choose the wrong magnetic order, or give one to a crystal that really has none."], "caution": "Some of these results are doubtful; see the notes after them.", "structure": {"cell": {"a": 11.429, "c": 10.182}, "sites": [["Cs", "3a", 0, 0, 0], ["U", "3b", 0, 0, 0.5], ["I", "18f", 0.0556, 0.2312, 0.6679]], "relaxed_in": "r²SCAN+U (U = 1 eV on uranium)", "starting_structure": "a calculated one from the Alexandria database"}, "values": {"electron_mass_mₑ": 5.9, "electron_masses_by_direction_mₑ": {"in the ab plane": 6.8, "along c": 4.7}, "electron_density_of_states_mass_mₑ": 8.5, "effective_density_of_conduction_states_at_300_K_per_cm3": 6.2e+20, "distance_to_the_next_conduction_band_of_its_spin_eV": 0.0, "hole_mass_mₑ": 7.0, "hole_masses_by_direction_mₑ": {"in the ab plane": 7.0, "along c": 7.0}, "hole_density_of_states_mass_mₑ": 11, "effective_density_of_valence_states_at_300_K_per_cm3": 9.1e+20, "distance_to_the_next_valence_band_of_its_spin_eV": 0.0}, "ground_state": {"method": "r²SCAN+U", "program": "dft", "energy_above_hull_meV_per_atom": 18, "magnetic_order": "antiferromagnetic"}, "notes_on_the_results": {"notes": ["The magnetic cell is twice as large as the crystal's primitive cell. That folds the bands, so the next band can be the same one, brought from another wavevector.", "The remaining notes are on the crystal's structure and ground state.", "The crystal's relaxation began in space group C2/m with 8 atoms in the primitive cell, and didn't keep that symmetry, though it ended within 0.03 Å of some that it had lacked."], "on_the_method": {"known_error": "We have no test on magnets or on bands as narrow as its electrons' and holes', whose masses depend strongly on the functional and the U, and whose real carriers often hop as small polarons."}}, "run_times": {"this_property": ["r²SCAN+U single point with band energies, 6 runs (16 atoms, 48 k-points, spin-polarised): from 75 s (bands at 1 k-point) to 8.0 min (bands at 320 k-points) on 16 vCPUs, summing to 28 min.", "BoltzTraP2, band interpolation and Boltzmann transport (16 atoms, 22 bands, 561 irreducible k-points): 6 s on 4 vCPUs (Intel Xeon).", "Together these used 7.6 vCPU-hours."]}}